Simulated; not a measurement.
{"film": "amorphous In–Ga–Zn oxide (In:Ga:Zn = 10:1:1)", "defect": "one added H", "method": "Plane-wave PAW DFT in VASP 6.6.1, with the potentials In_d, Ga_d_GW, Zn, O and H, at 450 eV, in a periodic amorphous cell of about 72 metal atoms, made self-consistent at the one k-point (¼, ¼, ¼). Each run begins with a rough one in PBEsol, which in a charged cell gives a BRMIX warning, as it starts from neutral atoms. Every run is a single point at a structure that r²SCAN relaxed in our DFT code, in a cell that a learned potential had quenched. A defect's structure is a minimum from a search about one site. It needn't be the lowest there, nor its charge the stable one. The cell has one defect for about 100 O, and a uniform background cancels any charge. Its O are matched to the perfect film's by the least movement, which also names any vacant site, and a distance from the defect is from the nearest of that site and its H. r²SCAN and LAK are meta-GGAs, and HSE06 is a screened hybrid. A quadrupole coupling, as NMR sees it, is C_Q = eQV_zz/h, where V_zz is the largest principal value in size of the electric field gradient at the nucleus, with the atoms at rest and no spin. η is that tensor's asymmetry, from 0 to 1, and near 1 the sign of C_Q means little. Q is 2.85783 for ²H, −25.58 for ¹⁷O, 772 for ¹¹⁵In, 107 for ⁷¹Ga and 122 for ⁶⁷Zn, in mb (Pyykkö, Mol. Phys. 116, 1328, 2018), the last good to 8%. The cores are frozen, so their polarisation is left out. The atoms described are any H, any hydroxyl's O, the nearest metal to any H on metal and, where electrons are trapped, the nearby metal or pair of metals whose spheres gain most s electrons in r²SCAN. Beside an H, those must also match the metals that hold the electrons in our DFT code. If that leaves no O or no metal, the most changed one is added, which is that within 4 Å whose 1s level the defect moves most, up or down. In, Ga and Zn count as bonded to O within 2.65, 2.35 and 2.5 Å, and to H within 2.45, 2.2 and 2.25, and H to O within 1.3.", "film's_making": "The film is modelled by 7 cubic, periodic and stoichiometric cells of 177 atoms, with no surface and no hydrogen of their own. A learned potential cooled each from a melt, at 30 K/ps from 1,900 to 700 K, at no pressure. Most compositions were cooled more slowly, but those like this one then tend to crystallise. 1 more of this film's cells was dropped for beginning to crystallise. r²SCAN relaxed the cells to zero pressure, though a cube keeps a shear stress of about 1 GPa, and aged them: it put a vacancy (neutral, and +2) or a proton at each O, or a hydride beside each metal atom, relaxed, undid that and relaxed again, and kept any form that was over 0.04 eV lower with no O–O or metal–metal bond. A wider search can still find lower ones. A sputtered or ALD film isn't made so, and its structure may differ.", "known_errors": "Against PySCF's r²SCAN with all electrons in 11 small molecules, the gradients at In, Ga and Zn were on average 10 to 12% too small with the usual potentials, and 2 to 4% with semicore ones, which free the next s and p shells. With either they were about 4% too small at O, and 3% too large at H. In four cells of amorphous InGaZnO₄, semicore potentials raised In's by 10%, Ga's by 9% and Zn's by 4%. No value here is corrected for that. In five defects' cells with the usual potentials, a cutoff of 600 eV or four k-points moved an element's in r²SCAN by under 1% on average. No larger cell was tried, and no second code has repeated a film.", "lab_check": "Against seven measured couplings of Zn, Ga and O in crystalline oxides and hydroxides, r²SCAN's median miss was 20%, which misses our bar of 15%, LAK's 20% and HSE06's 18%. r²SCAN's were 20 to 26% too small at three Ga, 43% at the one Zn, and up to 17% too large at three O. With semicore potentials, which we tried afterwards, its median miss was 18%. We found none at In or H, or in a film.", "series": "Quadrupole couplings: added H atoms in amorphous In–Ga–Zn oxide (In:Ga:Zn = 10:1:1)", "cell": {"name": "cell 4, site 170", "atoms_with_no_defect": "In60 Ga6 Zn6 O105", "side_Å": 13.36, "film's_density_g/cm³": 6.57}, "charge": "−1", "hydrogen_is": "H on metal", "atoms_within_4_Å_of_the_defect_or_described_below,_by_their_numbers_in_this_cell,_xyz_in_Å": "H 177: 0.00 0.00 0.00; In 5: -1.39 0.26 1.05; In 57: 1.78 0.89 0.73; O 154: 2.52 0.45 -1.22; O 161: -0.02 -0.69 -2.77; O 159: 2.23 -1.12 1.43; O 127: -0.97 -1.63 2.21; Ga 60: 1.69 -0.82 -2.23; O 78: 0.73 0.79 2.79; O 143: -2.83 0.74 -0.63; O 170: 1.21 2.77 0.21; O 168: 0.15 -3.17 -0.15; O 144: -1.59 2.20 1.77; O 77: -0.48 2.27 -2.27; In 43: 2.13 -2.85 0.27; In 13: 0.95 -1.39 3.24; In 42: -3.01 -0.84 -2.00; O 134: -3.22 0.06 2.15; In 39: -0.54 3.79 0.82; Zn 67: -0.55 -3.53 1.60; O 145: 2.46 -2.48 -1.86", "about_this_form": ["This form came from a search for H on metal, which usually isn't the lowest at this charge: in r²SCAN a hydroxyl beside a metal–metal bond is often lower."], "nuclei": [{"nucleus": "²H of atom 177", "is": "an H on metal", "neighbours_(and_how_many_O_each_metal_has)": "In at 1.76 Å (4 O), In at 2.13 Å (5 O); nearest O at 2.84 and 2.86 Å", "C_Q_MHz": {"r²SCAN": 0.056, "LAK": 0.058, "HSE06": 0.056}, "η": {"r²SCAN": 0.35, "LAK": 0.35, "HSE06": 0.36}}, {"nucleus": "¹⁷O of atom 77", "is": "the most changed O within 4 Å", "neighbours_(and_how_many_O_each_metal_has)": "In at 2.03 Å (6 O), In at 2.04 Å (6 O), In at 2.05 Å (6 O)", "from_the_defect_Å": 3.25, "in_the_perfect_film": "In at 2.04 Å (5 O), In at 2.08 Å (6 O), In at 2.09 Å (5 O)", "moved_from_there_Å": 0.87, "in_the_perfect_film_in_r²SCAN": {"C_Q_MHz": 2.06, "η": 0.95}, "C_Q_MHz": {"r²SCAN": 3.76, "LAK": 3.34, "HSE06": 4.06}, "η": {"r²SCAN": 0.76, "LAK": 0.82, "HSE06": 0.72}}, {"nucleus": "¹¹⁵In of atom 5", "is": "the nearest metal to an H on metal", "neighbours": "O at 2.08, 2.14, 2.26 and 2.26 Å; H at 1.76 Å; nearest metal In at 3.26 Å", "from_the_defect_Å": 1.76, "in_the_perfect_film": "O at 2.10, 2.14, 2.15, 2.24, 2.27 and 2.52 Å; nearest metal In at 3.14 Å", "moved_from_there_Å": 0.53, "in_the_perfect_film_in_r²SCAN": {"C_Q_MHz": 236, "η": 0.73}, "C_Q_MHz": {"r²SCAN": -384, "LAK": -379, "HSE06": -403}, "η": {"r²SCAN": 0.63, "LAK": 0.64, "HSE06": 0.62}}], "other_atoms_within_4_Å": {"columns": "the atom (and its neighbours), its distance from the defect in Å, C_Q in MHz in the perfect film in r²SCAN, the same here in r²SCAN, LAK and HSE06, and η here in r²SCAN", "rows": ["In 57 (5 O and 1 H, was 5 O) 2.13 273 -221 -220 -233 0.39", "O 154 (In2Ga) 2.84 5.41 5.19 4.84 5.45 0.23", "O 161 (In2Ga) 2.86 3.38 -3.76 -3.59 -3.86 0.80", "O 159 (In4) 2.87 2.84 2.15 2.09 -2.27 0.99", "O 127 (In3Zn) 2.91 -1.87 1.16 1.00 1.32 0.35", "Ga 60 (4 O) 2.92 18.9 21.5 21.7 22.4 0.83", "O 78 (In4) 2.99 2.96 1.67 1.56 1.83 0.58", "O 143 (In4) 2.99 1.23 -1.19 -1.16 -1.19 0.84", "O 170 (In3) 3.03 3.75 3.95 3.53 4.26 0.20", "O 168 (In2Zn) 3.17 4.57 4.39 4.00 4.62 0.88", "O 144 (In3Zn) 3.24 2.75 2.98 2.78 3.14 0.20", "In 43 (5 O) 3.56 237 249 246 263 0.57", "In 13 (6 O) 3.65 -141 72 71 76 0.96", "In 42 (5 O) 3.71 -262 -283 -281 -303 0.23", "O 134 (In3Zn) 3.87 -2.46 1.94 1.85 2.04 0.85", "In 39 (6 O) 3.92 -237 175 174 183 0.56", "Zn 67 (4 O) 3.92 -16.7 -18.3 -18.6 -19.1 0.84", "O 145 (In2GaZn) 3.96 2.01 1.91 1.75 2.06 0.76"]}, "run_times": ["r²SCAN ground state, with core levels and field gradients, in VASP, 2 runs (177 to 178 atoms): 661 to 662 s each on 16 vCPUs (Intel Xeon).", "LAK ground state, with core levels and field gradients, in VASP (178 atoms): 722 s on 16 vCPUs (Intel Xeon).", "HSE06 ground state, with core levels and field gradients, in VASP (178 atoms): 3,259 s on 16 vCPUs (AMD EPYC)."]}